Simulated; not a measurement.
{"formula": "Cu3VSe4", "space_group": "P-43m", "property": "elastic stiffness", "method": {"name": "r²SCAN, from the stresses under strains of about 1% with the atoms relaxed, at 0 K", "program": "dft", "known_error": "In our tests of r²SCAN on semiconductors and insulators without moments, the bulk modulus was typically 6% from the measured one (167 crystals), and the shear modulus 4%, mostly too high (57)."}, "notes": ["The constants are the independent ones, in Voigt's notation.", "The first three moduli are a polycrystal's, as Hill's means of Reuss's and Voigt's bounds, and they give the sound speeds and the Debye temperature. The hydrostatic bulk modulus is a single crystal's, in the limit of zero pressure. The minimum conductivity is Cahill's estimate of what vibrations alone would carry in the same solid fully disordered, at high temperature, and isn't the crystal's.", "An elastically stable crystal can still have unstable vibrations.", "The remaining notes are on the crystal's structure and ground state.", "r²SCAN puts Cu's and Ag's filled d levels too high, so such a compound's gap is typically 0.6 to 1.1 eV too narrow, and can close."], "values": {"bulk_modulus_GPa": 39.6, "shear_modulus_GPa": 23.5, "young_modulus_GPa": 58.9, "poisson_ratio": 0.25, "elastically_stable": true, "elastic_constants_GPa": {"C11": 79.2, "C12": 19.7, "C44": 20.1}, "density_g_per_cm3": 5.32, "hydrostatic_bulk_modulus_GPa": 39.6, "bulk_modulus_bounds_GPa": [39.6, 39.6], "shear_modulus_bounds_GPa": [23.1, 24.0], "universal_anisotropy_index": 0.18, "bulk_over_shear_modulus": 1.68, "young_moduli_along_x_y_z_GPa": [71.4, 71.4, 71.4], "linear_compressibilities_along_x_y_z_per_TPa": [8.43, 8.43, 8.43], "longitudinal_sound_speed_km_per_s": 3.65, "transverse_sound_speed_km_per_s": 2.1, "mean_sound_speed_km_per_s": 2.34, "debye_temperature_K": 249, "minimum_lattice_thermal_conductivity_W_per_m_K": 0.56}, "structure": {"cell": {"a": 5.582}, "sites": [["Cu", "3c", 0, 0.5, 0.5], ["V", "1b", 0.5, 0.5, 0.5], ["Se", "4e", 0.2572, 0.2572, 0.2572]], "relaxed_in": "r²SCAN", "starting_structure": "a calculated one from the Materials Project"}, "ground_state": {"method": "r²SCAN", "program": "dft", "energy_above_hull_meV_per_atom": 0, "magnetic_order": "none"}, "run_times": {"this_property": ["r²SCAN relaxation in a fixed cell for the elastic constants, 3 runs (8 atoms, 500 k-points): from 20 s (1 step) to 6.3 min (5 steps) on 4 vCPUs (Intel Xeon 6975P-C), summing to 10 min."]}}